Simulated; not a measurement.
{"material": "amorphous As₄₃Sb₁₉Se₃₈", "family": "selector and phase-change alloys", "design": {"base": "As", "second": "Se", "second_percent": 38, "third": "Sb", "third_percent": 19, "fourth": null, "fourth_percent": 0}, "nominal_atomic_percent": {"As": 43.0, "Sb": 19.0, "Se": 38.0}, "method": "One cell of this glass, which learned potentials quenched from the melt and DFT then relaxed. One cell's values scatter about the glass's. The melts were cooled under a load, which was chosen to bring six trial glasses near their measured densities. So fast a quench leaves more disorder than a real glass has, and the composition may really crystallise or unmix. The cells were relaxed in r²SCAN+rVV10 at one k-point, without spin, first by VASP and then more tightly by our DFT code, which moved this cell's atoms by up to 0.63 Å. The density, the neighbours, the spectrum and HSE06's levels are our DFT code's, of the cells as it left them. The moduli, the formation energy and any dielectric constant are VASP's, of the cells as VASP had left them. A cell counts as relaxed if no force is over 0.15 eV/Å. A learned potential proposes how the ions follow a strain or a field, and directions in which it slides are pinned. That can leave one cell's modulus a fifth too high. The moduli are Voigt's averages, an upper bound. Neighbours are counted within 0.4 Å of the sum of their covalent radii but not across four-membered rings, and their means are over the atoms. The mean bond length averages each kind of bond's median. The formation energy is from the elements' crystals and molecules, whose runs had their own cutoff and k-meshes, with no correction. The electrons' responses are plain r²SCAN's. The spectrum is our DFT code's, of independent electrons on a 2×2×2 mesh, with the empty bands raised by HSE06's shift. Tauc's line is fitted where α is 100,000 to 400,000 per cm. The index is at 1550 nm, from that spectrum alone. The index leaves out the defects' absorption, below the Tauc gap or under 0.25 eV in r²SCAN. From that cut up to the foot of the range of Tauc's fit, or to 0.2 eV above the cut if that is higher, ε₂ is capped by a curve of Tauc's form, (1 − cut/E)², which is scaled to meet the spectrum there, so that ε₂ falls to zero with no step. That shape is a choice. The cut, and the share of ε₂ that the cap keeps, are the whole glass's. A nearly gapless cell's index can be a fifth from the others'. In plain r²SCAN this cell's gap is 1.00 eV at Γ, but 0.92 eV on the spectrum's mesh, so a gap at Γ overstates its band gap.", "check_against_measurements": {"summary": "Against measurements on chalcogenide films and glasses, this method's mean error, and its root-mean-square error in a change, were: density 3% low and 4% (32 cases, and 1 with no value); Young's modulus 14% low and 20% (32 cases); index 7% high and 11% (18 cases); dielectric constant κ 4% high and 24% (8 cases, and 2 with no value); Tauc gap 22% low and 29% (27 cases). Over amorphous materials of all sorts, they were 1% high and 2% for 50 bond lengths, and 1% high and 13% for 53 coordination numbers. Between like materials the Tauc gap did no better than predicting no change. There were too few cases to judge dielectric constant κ. No formation energy or thermal conductivity was compared. The check didn't have the cap on the spectrum, or our DFT code's relaxation, spectra and levels, so the errors with those are untested.", "properties": {"density": {"bar": "met", "least_change_taken_as_resolved": "10%"}, "Young's modulus": {"bar": "missed, with an error in a change of 20%, against a bar of 13% and 44% for predicting no change", "least_change_taken_as_resolved": "22%"}, "refractive index": {"bar": "missed, with an error in a change of 11%, against a bar of 3.5% and 22% for predicting no change", "least_change_taken_as_resolved": "13%"}, "mean bond length": {"bar": "missed, with an error in a change of 2.7% among films, against a bar of 2% and 22% for predicting no change", "least_change_taken_as_resolved": "4%"}, "mean coordination number": {"bar": "missed, with an error in a change of 13% (15% among films), against a bar of 10% and 69% for predicting no change", "least_change_taken_as_resolved": "17%"}}, "failed": {"Tauc gap, between like materials": "an error in a change of 29%, against a bar of 9% and 24% for predicting no change"}}, "atoms_in_the_cell": {"As": 43, "Sb": 19, "Se": 38}, "density_g_per_cm3": 4.864, "mean_coordination": 2.68, "mean_bond_length_angstrom": 2.539, "formation_energy_ev_per_atom": -0.023, "static_dielectric_constant": null, "refractive_index": 3.356, "tauc_gap_ev": 1.135, "electronic_dielectric_constant": null, "hse06_gap_between_levels_at_gamma_ev": 1.339, "failures": ["It gave no elastic constants. They came out unstable, which this method's noise can cause."], "structure_from_the_learned_potential": {"cubic_cell_side_angstrom": 14.202, "positions_angstrom": {"As": [[9.081, 13.941, 1.313], [0.36, 11.183, 2.405], [4.637, 0.411, 7.564], [5.677, 0.895, 1.454], [9.998, 1.21, 3.066], [3.784, 9.779, 14.179], [0.271, 2.929, 13.973], [4.904, 13.438, 13.971], [2.267, 5.638, 0.773], [6.894, 12.01, 13.835], [0.469, 13.291, 0.484], [11.977, 8.019, 9.728], [5.847, 10.047, 12.815], [4.477, 5.602, 10.514], [7.704, 1.443, 0.118], [3.181, 10.344, 4.115], [0.837, 2.698, 2.262], [13.706, 9.662, 8.745], [5.25, 10.851, 2.89], [1.987, 4.261, 12.926], [2.627, 2.898, 9.351], [1.779, 0.42, 2.07], [13.071, 6.307, 6.87], [7.052, 13.352, 2.564], [12.239, 13.513, 0.847], [0.665, 8.004, 7.291], [3.69, 11.902, 1.262], [9.724, 5.424, 9.902], [0.973, 7.5, 3.748], [3.109, 3.665, 1.996], [10.658, 3.636, 8.353], [0.264, 0.884, 12.706], [6.571, 6.945, 10.65], [12.502, 4.224, 13.285], [11.049, 2.338, 13.958], [4.494, 6.294, 0.006], [10.925, 11.979, 3.959], [2.392, 0.57, 8.552], [5.235, 8.619, 1.691], [12.088, 1.564, 1.856], [12.049, 0.369, 12.806], [3.659, 2.705, 13.965], [10.272, 10.14, 12.759]], "Sb": [[10.74, 6.784, 3.358], [2.893, 13.979, 11.098], [0.576, 13.256, 4.106], [7.041, 11.51, 5.282], [13.422, 14.064, 8.809], [6.73, 5.647, 4.127], [8.938, 5.141, 5.988], [7.876, 8.848, 7.863], [13.016, 8.269, 13.843], [9.433, 1.734, 10.953], [5.257, 2.741, 8.803], [3.877, 8.783, 6.266], [10.26, 13.662, 7.162], [14.141, 11.853, 7.019], [8.819, 3.265, 1.814], [6.519, 13.488, 10.024], [1.748, 10.126, 10.153], [2.167, 4.349, 7.156], [4.136, 1.696, 5.198]], "Se": [[13.832, 4.594, 8.282], [7.101, 8.636, 0.172], [8.832, 4.172, 11.722], [12.544, 10.787, 12.82], [2.425, 11.261, 7.942], [7.915, 11.499, 7.744], [11.805, 2.596, 10.224], [10.107, 9.307, 10.442], [8.962, 10.621, 3.632], [11.341, 11.337, 6.271], [0.14, 9.189, 5.278], [10.721, 4.344, 4.27], [5.714, 1.431, 11.21], [5.911, 8.96, 9.535], [12.563, 5.592, 0.999], [8.748, 2.118, 8.42], [8.343, 6.668, 2.336], [12.34, 0.947, 6.643], [13.423, 7.211, 11.463], [3.628, 7.228, 12.137], [4.509, 11.971, 10.671], [7.403, 14.088, 4.838], [3.217, 6.92, 4.493], [8.147, 12.628, 11.894], [11.085, 12.994, 9.512], [3.299, 6.535, 8.722], [13.907, 5.668, 4.638], [6.443, 8.464, 5.634], [9.948, 7.523, 5.812], [5.511, 4.195, 13.61], [0.795, 12.321, 11.163], [6.908, 3.12, 3.527], [4.882, 3.995, 6.171], [7.61, 5.786, 8.752], [10.479, 8.047, 13.962], [1.606, 2.102, 5.464], [12.302, 10.416, 2.692], [2.994, 12.582, 4.963]]}}, "structure_relaxed_by_dft": {"cubic_cell_side_angstrom": 14.284, "positions_angstrom": {"As": [[9.322, 14.192, 1.245], [0.862, 11.381, 2.161], [4.648, 0.341, 7.653], [5.895, 0.879, 1.432], [10.149, 1.233, 3.182], [3.873, 10.153, 13.842], [0.347, 3.138, 13.835], [5.25, 13.712, 13.814], [2.284, 5.912, 0.42], [7.239, 12.223, 13.707], [0.632, 13.735, 0.281], [11.916, 8.036, 10.014], [6.21, 10.129, 12.996], [4.629, 5.612, 10.497], [7.911, 1.689, 0.243], [2.567, 10.903, 3.898], [0.959, 3.012, 2.0], [13.609, 9.711, 8.9], [4.756, 11.293, 2.808], [2.096, 4.417, 12.703], [2.935, 2.728, 9.871], [2.001, 0.763, 1.844], [13.039, 5.918, 7.415], [7.27, 13.304, 2.336], [12.565, 13.748, 1.065], [0.324, 7.83, 7.592], [3.696, 12.287, 0.789], [9.974, 5.326, 10.174], [14.193, 7.075, 3.945], [3.182, 4.021, 1.722], [10.892, 3.417, 8.733], [0.179, 0.997, 12.673], [6.726, 6.975, 10.597], [12.545, 4.408, 13.444], [11.265, 2.48, 0.051], [4.548, 6.607, 14.093], [11.634, 11.978, 4.001], [2.448, 0.545, 8.724], [4.781, 9.052, 1.674], [12.332, 1.701, 2.145], [12.03, 0.462, 13.105], [3.807, 2.981, 13.824], [10.096, 10.041, 12.952]], "Sb": [[10.565, 7.208, 3.515], [2.936, 13.827, 11.18], [0.606, 14.076, 3.889], [7.586, 11.103, 4.603], [13.537, 13.94, 8.901], [6.982, 5.522, 4.782], [9.522, 5.122, 6.211], [7.016, 8.425, 7.159], [13.055, 8.477, 14.082], [9.246, 1.716, 11.289], [5.409, 2.693, 8.787], [2.813, 8.757, 5.629], [10.331, 13.518, 7.347], [14.254, 11.754, 7.055], [8.968, 3.408, 2.09], [6.619, 13.299, 9.82], [1.673, 9.999, 10.175], [2.142, 4.268, 7.857], [4.006, 1.552, 5.256]], "Se": [[14.072, 4.685, 9.175], [7.026, 9.146, 0.811], [8.909, 4.236, 11.985], [12.292, 10.881, 12.983], [2.472, 11.078, 7.979], [7.868, 10.879, 7.179], [11.818, 2.318, 10.662], [9.964, 9.192, 10.64], [9.799, 10.71, 3.142], [11.439, 11.258, 6.322], [13.881, 8.888, 5.552], [11.038, 4.703, 4.156], [6.094, 1.233, 11.051], [5.936, 8.942, 9.448], [12.858, 5.717, 1.102], [8.885, 2.052, 8.688], [8.078, 6.824, 2.829], [12.33, 0.757, 6.772], [13.485, 7.399, 11.715], [3.778, 7.393, 11.92], [4.629, 11.871, 10.767], [7.53, 13.685, 4.721], [2.24, 7.387, 3.403], [8.384, 12.615, 11.624], [11.291, 12.756, 9.622], [3.514, 6.448, 8.564], [0.194, 5.267, 5.516], [5.325, 8.656, 5.071], [10.11, 7.654, 6.082], [5.642, 4.499, 13.552], [0.808, 12.222, 11.253], [7.089, 3.112, 3.84], [4.551, 3.882, 6.206], [7.956, 5.765, 8.881], [10.538, 7.995, 14.189], [1.423, 1.855, 5.468], [13.117, 10.346, 2.857], [2.549, 12.936, 5.194]]}}, "structure_as_vasp_had_left_it": {"cubic_cell_side_angstrom": 14.244, "positions_angstrom": {"As": [[9.352, 14.07, 1.187], [1.064, 11.343, 2.295], [4.633, 0.461, 7.691], [5.941, 0.928, 1.462], [10.295, 0.972, 3.189], [3.888, 10.136, 14.043], [0.361, 3.117, 13.896], [5.213, 13.704, 13.837], [2.266, 5.901, 0.61], [7.21, 12.226, 13.692], [0.792, 13.667, 0.2], [11.773, 8.014, 9.77], [6.158, 10.129, 13.016], [4.43, 5.65, 10.651], [7.979, 1.699, 0.279], [2.784, 10.838, 4.089], [0.965, 2.955, 2.122], [13.556, 9.68, 8.782], [4.969, 11.262, 2.983], [2.085, 4.462, 12.798], [2.707, 2.756, 9.854], [2.078, 0.744, 1.839], [12.907, 5.947, 7.162], [7.285, 13.266, 2.311], [12.65, 13.599, 0.928], [0.324, 7.778, 7.494], [3.805, 12.288, 1.021], [9.754, 5.313, 10.022], [0.175, 7.144, 3.808], [3.194, 3.985, 1.855], [10.607, 3.354, 8.615], [0.278, 1.026, 12.616], [6.558, 6.965, 10.671], [12.502, 4.316, 13.379], [11.236, 2.353, 14.202], [4.506, 6.652, 14.227], [11.725, 11.97, 3.867], [2.38, 0.559, 8.677], [4.983, 9.028, 1.826], [12.375, 1.575, 2.029], [12.1, 0.387, 12.947], [3.815, 3.014, 13.885], [10.013, 9.983, 12.789]], "Sb": [[10.599, 6.955, 3.32], [2.858, 13.829, 11.155], [0.722, 13.908, 3.855], [7.675, 11.082, 4.66], [13.428, 13.933, 8.854], [6.74, 5.422, 4.293], [9.05, 5.269, 6.1], [7.246, 8.637, 7.465], [13.001, 8.394, 13.816], [9.045, 1.739, 11.312], [5.278, 2.796, 8.929], [3.054, 8.696, 5.844], [10.285, 13.515, 7.191], [14.199, 11.765, 6.994], [9.163, 3.244, 2.232], [6.498, 13.318, 9.844], [1.619, 9.975, 10.154], [2.051, 4.294, 7.779], [4.11, 1.715, 5.277]], "Se": [[13.826, 4.542, 8.86], [7.151, 9.13, 0.79], [8.817, 4.3, 11.943], [12.231, 10.788, 12.771], [2.456, 11.082, 7.986], [7.749, 11.201, 7.282], [11.628, 2.327, 10.519], [9.84, 9.177, 10.461], [9.842, 10.807, 2.998], [11.444, 11.251, 6.195], [13.977, 8.893, 5.44], [10.887, 4.568, 4.4], [5.962, 1.267, 11.162], [5.731, 8.942, 9.524], [12.689, 5.65, 1.076], [8.618, 1.965, 8.68], [8.224, 6.415, 2.355], [12.305, 0.814, 6.707], [13.311, 7.255, 11.449], [3.66, 7.465, 12.083], [4.553, 11.853, 10.826], [7.566, 13.666, 4.685], [2.583, 7.358, 3.567], [8.33, 12.623, 11.592], [11.179, 12.707, 9.481], [3.228, 6.496, 8.769], [0.124, 5.256, 5.298], [5.614, 8.433, 5.362], [9.792, 7.757, 5.725], [5.627, 4.576, 13.646], [0.726, 12.208, 11.202], [7.338, 2.879, 4.019], [4.699, 4.026, 6.299], [7.62, 5.708, 8.888], [10.487, 7.937, 14.017], [1.521, 1.909, 5.426], [13.21, 10.306, 2.746], [2.721, 12.965, 5.233]]}}, "notes_on_the_results": {"why_null": "Values of electronic_dielectric_constant and static_dielectric_constant that aren't known to be sound are left out."}, "run_times": ["melt and quench on a learned NEP in LAMMPS, and an anneal on PET-MAD-S 1.6, 6 runs (100 atoms): 764 to 1,491 s each on 4 vCPUs (AMD EPYC, Intel Xeon).", "r²SCAN+rVV10 relaxation in our DFT code, 6 runs (100 atoms): 65 to 213 s each on 8 vCPUs (AMD EPYC).", "r²SCAN optical spectrum and HSE06 levels in our DFT code, 6 runs (100 atoms): 111 to 271 s each on 16 vCPUs (AMD EPYC, Intel Xeon)."]}